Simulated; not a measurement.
{"formula": "La2Pt3AgAs4", "space_group": "P-4m2", "property": "relaxed structure and formation energy", "method": {"name": "r²SCAN", "program": "our DFT code", "known_error": "On compounds other than oxides and halides in our tests, it missed measured formation enthalpies by 0.06 eV per atom and volumes by 1.6% on average. Its competing phases and elements may have used any of our builds. Put on one zero, their energies agreed within 0.13 meV per atom in nine of ten, but about one magnetic run in fifty ended in another state."}, "notes": ["A learned potential took the relaxation's first steps, and DFT finished it. No distortion of lower symmetry was looked for, except any that an order of spins or orbitals brings, so the crystal may be unstable against one.", "The values with spin–orbit coupling rest on a further run, with no atom moved. All the others leave it out. In our tests on six compounds, our DFT code and VASP differed by 0.01 eV per atom on average in the coupling's effect on the formation energy.", "The hull is built from a list of measured and predicted phases of these elements, in the same method. Most of those were relaxed by a learned potential and then loosely by DFT, which in a few left the potential's cell as it was.", "In our tests the cohesive energies of 22 transition metals missed by 0.4 eV per atom on average, and a compound carries its elements' errors in proportion.", "The states at the Fermi level are averaged over about 0.1 eV.", "A label such as Pt1 counts that element's sites, in the structure's order.", "The formation energy is relative to double hcp La, fcc Pt, fcc Ag and black As (not its usual form).", "Our list of phases has no other structure of this formula, so none was compared."], "values": {"formation_energy_eV_per_atom": -0.951, "energy_above_hull_meV_per_atom": 110, "cohesive_energy_eV_per_atom": 4.88, "band_gap_eV": 0.0, "states_at_fermi_level_per_eV_per_atom": 0.27, "unenhanced_sommerfeld_coefficient_mJ_per_K2_per_mol_of_atoms": 0.63, "density_g_per_cm3": 10.45, "volume_Å3_per_atom": 20.2, "magnetic_order": "none", "formation_energy_with_spin_orbit_eV_per_atom": -0.935, "band_gap_with_spin_orbit_eV": 0.0, "states_at_fermi_level_with_spin_orbit_per_eV_per_atom": 0.27, "dimensions_of_bonding": 3, "is_polar": false, "nearest_neighbours_Å": {"Pt–As": 2.49, "Ag–As": 2.63, "La–As": 3.32}, "neighbours": {"La": "8 As (4 at 3.32 and 4 at 3.40 Å), 7 Pt (2 at 3.38, 4 at 3.46 and 1 at 3.55 Å) and 2 Ag at 3.38 Å [1 more As at 3.87 Å]", "Pt1": "4 As at 2.63 Å, 4 Ag at 3.19 Å and 4 La at 3.38 Å [PtAs₄ tetrahedron, angles 105 to 118°]", "Pt2": "5 As (1 at 2.49 and 4 at 2.52 Å) and 5 La (4 at 3.46 and 1 at 3.55 Å) [distorted PtAs₅ square pyramid]", "Ag": "4 As at 2.63 Å, 4 Pt at 3.19 Å and 4 La at 3.38 Å [AgAs₄ tetrahedron, angles 105 to 118°]", "As1 and As2": "4 Pt at 2.52 Å and 4 La at 3.32 Å", "As3": "3 Pt (1 at 2.49 and 2 at 2.63 Å), 2 Ag at 2.63 Å and 4 La at 3.40 Å"}, "shortest_distances_of_other_pairs_Å": {"Pt–Pt": 3.89}, "lowest_mixture_of_other_formulas": [{"formula": "LaPtAs", "space_group": "P6_3/mmc", "share_of_atoms": 0.6, "formation_energy_eV_per_atom": -1.473, "structure_is_by_analogy": true}, {"formula": "PtAs2", "space_group": "Pa-3", "share_of_atoms": 0.3, "formation_energy_eV_per_atom": -0.592, "structure_is_from": "the Materials Project"}, {"formula": "Ag", "share_of_atoms": 0.1}], "energy_above_that_mixture_meV_per_atom": 110}, "structure": {"cell": {"a": 4.516, "c": 9.903}, "sites": [["La", "2g", 0, 0.5, 0.2537], ["Pt", "1a", 0, 0, 0], ["Pt", "2g", 0, 0.5, 0.6121], ["Ag", "1b", 0.5, 0.5, 0], ["As", "1c", 0.5, 0.5, 0.5], ["As", "1d", 0, 0, 0.5], ["As", "2g", 0, 0.5, 0.8634]], "relaxed_in": "r²SCAN", "before_relaxation": {"source": "a calculated one from the Alexandria database", "space_group": "P-4m2", "cell": {"a": 4.529, "c": 10.01}, "sites": [["La", "2g", 0, 0.5, 0.2541], ["Pt", "1a", 0, 0, 0], ["Pt", "2g", 0, 0.5, 0.6142], ["Ag", "1b", 0.5, 0.5, 0], ["As", "1c", 0.5, 0.5, 0.5], ["As", "1d", 0, 0, 0.5], ["As", "2g", 0, 0.5, 0.8637]]}}, "notes_on_the_results": {"notes": ["Through its 8 As, La shares faces with 4 La and 5 Pt, edges with 4 La, 2 Pt and 2 Ag, and corners with 4 La, 8 Pt and 4 Ag. Through its 4 As, Pt1 shares edges with 4 La and 4 Ag, and corners with 8 La and 8 Pt (Pt–As–Pt 118 to 121°). Through its 5 As, Pt2 shares faces with 5 La, edges with 4 Pt, and corners with 4 La, 6 Pt (Pt–As–Pt 121 to 128°) and 2 Ag. Through its 4 As, Ag shares edges with 4 La and 4 Pt, and corners with 8 La, 4 Pt and 4 Ag (Ag–As–Ag 118°).", "No lower state came from starting with parallel spins."]}, "run_times": {"relaxation_and_ground_state": ["The learned potential PET-MAD, first guess at the structure, which DFT may not use (10 atoms): 12 s on 4 vCPUs (AMD EPYC).", "Our DFT code, r²SCAN single point, 5 runs (10 atoms): from 22 s (192 k-points, light settings) to 48 s (432 k-points) on 4 vCPUs (Intel Xeon), summing to 3.2 min.", "Our DFT code, r²SCAN relaxation (10 atoms, 192 k-points, 5 steps): 14 s on 16 vCPUs (Intel Xeon).", "Our DFT code, r²SCAN single point with band energies (10 atoms, 216 k-points, bands at 115 k-points): 11 s on 16 vCPUs (AMD EPYC).", "Our DFT code, r²SCAN single point with density of states (10 atoms, 147 k-points, 1,176-point k-mesh for the density of states): 10 s on 16 vCPUs (AMD EPYC).", "Our DFT code, r²SCAN+SOC single point with density of states (10 atoms, 147 k-points, 1,176-point k-mesh for the density of states): 34 s on 16 vCPUs (AMD EPYC).", "Together these used 32 vCPU-minutes."]}}